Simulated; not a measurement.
{"formula": "La2PdGa3", "space_group": "P6_3/mmc", "property": "Bader charges", "method": {"name": "r²SCAN, with Bader's analysis of the density", "program": "our DFT code", "known_error": "In our tests on over 100 crystals, our DFT code's and VASP's mean charges of an element differed by 0.01 e in the median, and by about 0.3 e at most, in perchlorates, where our DFT code's match a calculation with all the electrons."}, "notes": ["A Bader charge is not an oxidation state: in a salt it's usually smaller, and in an alloy it also counts how the atoms share the space.", "Our own script averages the atoms' charges, and gives any maximum of the density on a bond between two like atoms of a non-metal or metalloid to those atoms.", "Electrons between the atoms, as in an electride, count as an atom's unless the density has a maximum there."], "values": {"mean_charges_e": {"La": 1.18, "Pd": -0.96, "Ga": -0.47}, "mean_basin_volumes_Å3": {"La": 22.6, "Pd": 21.6, "Ga": 19.7}}, "structure": {"cell": {"a": 5.79, "c": 8.678}, "sites": [["La", "4f", "1/3", "2/3", 0.069], ["Pd", "2a", 0, 0, 0], ["Ga", "6h", 0.839, 0.678, 0.25]], "relaxed_in": "r²SCAN", "starting_structure": "a calculated one from the Alexandria database"}, "ground_state": {"method": "r²SCAN", "program": "our DFT code", "energy_above_hull_meV_per_atom": 106, "magnetic_order": "none"}, "notes_on_the_results": {"notes": ["The remaining notes are on the crystal's structure and ground state.", "Another structure of this formula, one from Alexandria in space group Fmmm, lies 68 meV per atom below the crystal."]}, "run_times": {"this_property": ["Our DFT code, r²SCAN single point with Bader charges (12 atoms, 486 k-points): 52 s on 4 vCPUs (Intel Xeon)."]}}